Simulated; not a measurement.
{"formula": "BaCaMg2In2", "space_group": "P-3m1", "property": "Bader charges", "method": {"name": "r²SCAN, with Bader's analysis of the density", "program": "our DFT code", "known_error": "In our tests on over 100 crystals, our DFT code's and VASP's mean charges of an element differed by 0.01 e in the median, and by about 0.3 e at most, in perchlorates, where our DFT code's match a calculation with all the electrons."}, "notes": ["A Bader charge is not an oxidation state: in a salt it's usually smaller, and in an alloy it also counts how the atoms share the space.", "Our own script averages the atoms' charges, and gives any maximum of the density on a bond between two like atoms of a non-metal or metalloid to those atoms.", "Electrons between the atoms, as in an electride, count as an atom's unless the density has a maximum there."], "values": {"mean_charges_e": {"Ba": 1.22, "Ca": 1.29, "Mg": 1.13, "In": -2.38}, "mean_basin_volumes_Å3": {"Ba": 33.4, "Ca": 15.9, "Mg": 13.1, "In": 56.2}}, "structure": {"cell": {"a": 5.096, "c": 8.348}, "sites": [["Ba", "1a", 0, 0, 0], ["Ca", "1b", 0, 0, 0.5], ["Mg", "2d", "1/3", "2/3", 0.315], ["In", "2d", "1/3", "2/3", 0.7073]], "relaxed_in": "r²SCAN", "starting_structure": "a calculated one from the Alexandria database"}, "ground_state": {"method": "r²SCAN", "program": "our DFT code", "energy_above_hull_meV_per_atom": 9, "magnetic_order": "none"}, "run_times": {"this_property": ["Our DFT code, r²SCAN single point with Bader charges (6 atoms, 576 k-points): 18 s on 4 vCPUs (AMD EPYC)."]}}